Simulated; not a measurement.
{"formula": "BaY4S6", "space_group": "Cmcm", "property": "band gap", "method": {"name": "HSE06, without phonons or spin–orbit coupling", "program": "dft", "known_error": "In our tests HSE06 closed several narrow gaps, of up to 0.3 eV, and an optical one of 0.75 eV. A zero can also be false where the real crystal has a lower symmetry."}, "notes": ["The calculation keeps the crystal's symmetry, so it could miss a gap that needs orbitals or charges to order, or atoms to pair."], "structure": {"cell": {"a": 3.987, "b": 13.022, "c": 20.404}, "sites": [["Ba", "4c", 0, 0.159, 0.25], ["Y", "8f", 0, 0.0952, 0.627], ["Y", "8f", 0, 0.3627, 0.5398], ["S", "4a", 0, 0, 0], ["S", "4c", 0, 0.8385, 0.25], ["S", "8f", 0, 0.2696, 0.0848], ["S", "8f", 0, 0.4602, 0.656]], "relaxed_in": "r²SCAN", "starting_structure": "a calculated one from the Alexandria database"}, "values": {"band_gap_eV": 0.0}, "ground_state": {"method": "r²SCAN", "program": "dft", "energy_above_hull_meV_per_atom": 25, "band_gap_eV": 0.0, "magnetic_order": "none"}, "run_times": {"this_property": ["HSE06 single point with band energies (22 atoms, 40 k-points, bands at 5 k-points): 36 s on 32 vCPUs (AMD EPYC)."]}}